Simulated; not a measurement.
{"formula": "DyPdAs", "space_group": "Pnma", "property": "plasma frequency and Fermi velocity", "method": {"name": "r²SCAN", "program": "Our DFT code and BoltzTraP2 26.3.1", "known_error": "In our tests on 28 metals, its plasma frequencies missed the measured ones by 13% in the median and were mostly too high, most of all in the magnets Fe and FeSn, at 1.7 and 2.6 times the measured."}, "notes": ["The remaining notes are on the crystal's structure and ground state.", "Dy is calculated as trivalent, with its 4f electrons held in the core, so their moment and levels are left out. Its PAW file is pslibrary's, regenerated with an added f projector that was set by agreement with VASP."], "caution": "Some of these results are doubtful; see the notes after them.", "structure": {"cell": {"a": 7.052, "b": 4.112, "c": 7.898}, "sites": [["Dy", "4c", 0.0311, 0.25, 0.1932], ["Pd", "4c", 0.1432, 0.25, 0.5632], ["As", "4c", 0.2472, 0.25, 0.8805]], "relaxed_in": "r²SCAN", "starting_structure": "a calculated one from the Materials Project"}, "values": {"plasma_frequency_eV": null, "rms_fermi_velocity_1e5_m_per_s": null, "resistivity_times_mean_free_path_1e-16_ohm_m2": null}, "ground_state": {"method": "r²SCAN", "program": "our DFT code", "energy_above_hull_meV_per_atom": 0, "magnetic_order_without_4f_moments": "none"}, "notes_on_the_results": {"notes": ["BoltzTraP2 interpolated the bands from 15283 irreducible k-points. The sums over the Fermi surface are at 300 K, without spin–orbit coupling. The plasma frequency is Drude's, unscreened. All electrons are taken to have one mean free path λ, which isn't calculated. Correlations that make electrons heavier are left out. The figures below failed a check, so they are only a guide, and aren't given as values.", "The plasma frequency is 0.62 eV along b, 0.39 along c and 0.27 along a, with a root mean square of 0.45. The root-mean-square velocity is 3.96 × 10⁵ m/s. On their own k-mesh, these sums have 0.010 states per eV and atom at the Fermi level.", "The resistivity times λ is 580 × 10⁻¹⁶ Ω m² along b, 1300 along c and 2500 along a, with a harmonic mean of 1000. A product of over 999 isn't given as a value, since it is only rough, and the k-mesh's noise can make it far too low.", "With under 0.02 states per eV and atom at the Fermi level the sums are unsure, since the k-meshes may miss or misjudge such small pockets of carriers. The valence and conduction bands overlap by next to nothing, if at all, so the number of carriers depends strongly on the temperature.", "These figures aren't quite converged: between the two densest k-meshes that were used, the lowest, the middle and the highest plasma frequency differ by 0.01, 0.02 and 0.03 eV, and their root mean square by 5%.", "The remaining notes are on the crystal's structure and ground state.", "The ground state's bands, in r²SCAN, touch or overlap only slightly, and that functional can close a real gap."]}, "run_times": {"this_property": ["Our DFT code, r²SCAN single point with band energies, 31 runs (12 atoms, 192 k-points): from 13 s (bands at 69 k-points) to 72 s (bands at 1,216 k-points) on 16 vCPUs (AMD EPYC), summing to 22 min.", "BoltzTraP2, band interpolation and Boltzmann transport, 5 runs (12 atoms, 3 bands): from 2 s (69 irreducible k-points) to 39 s (2,737 irreducible k-points) on 4 vCPUs (AMD EPYC), summing to 52 s.", "BoltzTraP2, band interpolation and Boltzmann transport, 2 runs (12 atoms, 3 bands): 2.8 min (7,296 irreducible k-points) and 22 min (15,283 irreducible k-points) on 32 vCPUs.", "Together these used 19 vCPU-hours."]}}